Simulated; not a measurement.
{"formula": "AgMnF6", "space_group": "P-1", "property": "electric field gradients and quadrupole couplings", "method": {"name": "r²SCAN+U (U = 1.7 eV on Mn)", "program": "dft", "known_error": "In our tests on 74 crystals, none a known magnet or with a U, 83 quadrupole couplings lay typically 10% from the measured ones, but small ones can be far off, and in four salts with nearly degenerate d orbitals Fe's Mössbauer splittings were mostly 1.6 to 3 times too large."}, "notes": ["The gradients are for atoms at rest. Vzz is the tensor's principal value of largest size. A coupling is the size of eQVzz/h, for the isotope's tabulated quadrupole moment Q (Stone, IAEA, INDC(NDS)-0833, 2021). A site's number counts its element's sites in the structure's order.", "The gradients are those of the magnetic state, whose order, uneven filling of the orbitals or slight distortion can give a site a gradient or an asymmetry that the structure's symmetry forbids. Where it makes a site's atoms differ, the largest is given. An NQR line leaves out the hyperfine field of that order, which would split it.", "The remaining notes are on the crystal's structure and ground state.", "r²SCAN+U can choose the wrong magnetic order, or give one to a crystal that really has none."], "caution": "The crystal's structure or ground state is in some doubt; see the notes after the results.", "structure": {"cell": {"a": 4.91, "b": 5.148, "c": 5.296, "alpha": 65.93, "beta": 89.32, "gamma": 59.11}, "sites": [["Ag", "1a", 0, 0, 0], ["Mn", "1f", 0.5, 0, 0.5], ["F", "2i", 0.1194, 0.1549, 0.2704], ["F", "2i", 0.2668, 0.1631, 0.7313], ["F", "2i", 0.4484, 0.4024, 0.2884]], "relaxed_in": "r²SCAN+U (U = 1.7 eV on Mn)", "starting_structure": "a calculated one, made by putting other elements into a structure from the Materials Project or the Crystallography Open Database and relaxing it with the learned potential PET-OMat"}, "values": {"sites": {"Ag": {"Vzz_1e21_V_per_m2": -23.8, "asymmetry": 0.13}, "Mn": {"Vzz_1e21_V_per_m2": -5.68, "asymmetry": 0.05, "Vzz_axis": "towards a neighbouring F", "isotope": "55Mn", "quadrupole_coupling_size_MHz": 45.4, "highest_NQR_line_MHz": 13.6}, "F1": {"Vzz_1e21_V_per_m2": 15.6, "asymmetry": 0.54}, "F2": {"Vzz_1e21_V_per_m2": 14.6, "asymmetry": 0.57}, "F3": {"Vzz_1e21_V_per_m2": 14.9, "asymmetry": 0.11}}}, "ground_state": {"method": "r²SCAN+U", "program": "dft", "energy_above_hull_meV_per_atom": 0, "magnetic_order": "ferrimagnetic"}, "notes_on_the_results": {"notes": ["By Löwdin's projections, Mn's d orbitals hold 4.75 electrons, and dxy + dx²−y² − (dxz + dyz)/2 − dz² is −0.09, with z along the axis of Vzz. These counts move charge from anions to cations, so they compare only between sites with like neighbours, and to about 0.03 electron. A positive imbalance makes Vzz more positive, but uneven p orbitals, which aren't counted, often outweigh it.", "The remaining notes are on the crystal's structure and ground state.", "The crystal has moments on Ag, which has no U, and in our tests on such compounds the gap in r²SCAN+U was typically a third of HSE06's."]}, "run_times": {"this_property": ["r²SCAN+U single point with electric field gradients (8 atoms, 384 k-points, spin-polarised): 22 s on 16 vCPUs (AMD EPYC).", "r²SCAN+U single point (8 atoms, 384 k-points, spin-polarised): 21 s on 16 vCPUs (AMD EPYC).", "Together these used 11 vCPU-minutes."]}}